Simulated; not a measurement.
{"material": "amorphous B₆₃H₃₀N₇ at 1.746 g/cm³", "nominal_atomic_percent": {"B": 63.0, "H": 30.0, "N": 7.0}, "how_its_cells_were_made": "Learned potentials (NEPs) cooled 6 melts of about 127 atoms (starting temperature 2100 to 2500 K) at 4.9 to 22 K/ps, at the stated density. Of several coolings of each, the amorphous one of lowest energy was annealed by the learned potential PET-MAD. The amorphous ones were 6 from NEP89. VASP, in r²SCAN+rVV10 without spin, then relaxed each glass's atoms at 0 K. Springs hindered gas molecules from forming while it was hot. The density is an input. So fast a quench leaves far more dangling bonds than a real film has, and the composition may really crystallise or unmix.", "cell": "Number 3 of 6. One cell's values scatter about the glass's.", "atoms_in_the_cell": {"B": 82, "H": 39, "N": 9}, "structure": {"method": "A learned potential's quench, last relaxed in r²SCAN+rVV10 by our DFT code.", "cubic_cell_side_angstrom": 10.001, "positions_angstrom": {"B": [[5.68, 9.59, 4.89], [2.46, 7.11, 7.53], [5.3, 7.92, 7.72], [3.79, 9.54, 2.5], [4.42, 5.53, 9.06], [1.2, 1.87, 5.28], [9.97, 8.84, 6.67], [3.9, 8.16, 0.34], [7.42, 0.24, 4.59], [2.97, 8.12, 4.95], [5.16, 6.97, 3.46], [5.84, 6.71, 4.99], [6.94, 3.38, 9.31], [7.77, 0.57, 0.26], [3.93, 5.9, 3.08], [6.42, 7.56, 9.06], [8.52, 8.89, 4.78], [5.25, 8.83, 9.31], [4.62, 2.09, 3.6], [7.47, 7.38, 5.11], [8.29, 7.77, 3.4], [7.58, 8.65, 2.0], [5.57, 7.63, 0.61], [8.03, 4.69, 8.9], [5.01, 8.77, 3.37], [2.37, 6.43, 3.38], [1.2, 9.99, 7.6], [4.84, 2.09, 6.55], [7.67, 2.78, 2.09], [6.44, 9.68, 3.03], [5.65, 6.24, 8.09], [8.33, 9.07, 7.39], [3.8, 3.55, 4.2], [8.79, 0.09, 1.78], [7.27, 9.08, 5.95], [9.67, 4.38, 8.88], [5.92, 6.08, 9.86], [9.28, 7.56, 7.83], [8.53, 0.02, 8.88], [3.27, 2.51, 7.2], [0.2, 2.17, 0.61], [0.42, 3.83, 0.33], [2.29, 5.2, 1.41], [0.2, 6.58, 2.1], [7.06, 4.91, 0.29], [9.55, 0.32, 7.53], [2.18, 8.72, 8.09], [3.46, 0.85, 3.57], [8.5, 3.14, 8.35], [3.77, 8.3, 8.57], [2.06, 1.32, 6.69], [3.99, 6.71, 7.83], [1.85, 1.4, 3.75], [3.02, 2.48, 3.08], [3.81, 3.61, 5.99], [7.16, 2.01, 0.54], [3.2, 6.8, 9.38], [2.65, 0.58, 5.16], [8.96, 5.02, 0.45], [1.99, 3.1, 6.22], [9.34, 3.42, 1.74], [4.34, 6.35, 0.58], [5.14, 2.85, 5.06], [6.47, 3.46, 1.01], [5.99, 7.96, 2.24], [8.98, 7.37, 9.95], [2.01, 3.17, 4.38], [6.9, 6.67, 3.51], [0.52, 7.78, 4.31], [8.49, 8.98, 0.51], [0.96, 7.82, 7.66], [8.72, 1.68, 1.28], [2.96, 0.2, 7.98], [0.1, 2.75, 8.99], [7.72, 4.45, 1.8], [8.78, 1.74, 9.47], [8.19, 9.55, 3.25], [5.83, 8.18, 6.11], [4.68, 0.99, 5.09], [3.68, 0.87, 6.62], [4.66, 8.03, 4.84], [8.04, 8.18, 8.85]], "H": [[3.11, 0.76, 9.02], [7.44, 2.46, 3.2], [2.46, 3.8, 9.94], [8.27, 2.9, 7.21], [9.68, 9.35, 1.1], [0.33, 5.11, 8.23], [9.01, 6.55, 7.3], [9.29, 1.27, 6.9], [0.95, 2.35, 8.31], [3.28, 2.79, 8.35], [2.37, 9.51, 0.99], [8.31, 5.13, 3.72], [6.01, 3.23, 8.61], [9.92, 3.57, 2.76], [4.29, 4.52, 1.47], [7.56, 1.38, 4.87], [6.14, 0.56, 2.31], [3.99, 4.71, 6.38], [1.02, 0.86, 3.09], [5.31, 3.38, 1.27], [6.21, 3.39, 5.0], [5.62, 5.66, 5.48], [5.48, 2.08, 2.82], [2.05, 6.54, 9.57], [1.15, 1.53, 0.92], [2.39, 9.3, 5.32], [8.19, 6.6, 5.64], [0.02, 1.82, 5.25], [6.19, 5.56, 7.3], [1.28, 4.05, 4.03], [4.2, 4.71, 3.78], [6.81, 4.57, 3.69], [4.11, 4.39, 9.03], [1.3, 3.94, 6.69], [1.34, 6.53, 7.28], [5.8, 1.99, 7.23], [7.77, 5.43, 8.03], [5.51, 9.98, 9.42], [2.88, 2.78, 1.95]], "N": [[9.67, 7.27, 3.24], [9.89, 8.67, 5.23], [1.8, 4.29, 0.52], [3.78, 5.39, 1.63], [1.52, 6.06, 2.27], [9.46, 6.41, 0.81], [3.22, 9.05, 1.32], [7.44, 5.21, 3.19], [1.92, 7.4, 4.37]]}}, "density": {"method": "It's an input.", "g_per_cm3": 1.75}, "pressure": {"method": "The static pressure at that density, in r²SCAN+rVV10 by our DFT code.", "known_error": "It was within 1.5 GPa of VASP's in 19 films. It depends on the quench, and isn't a prediction of a deposited film's stress.", "gpa": 4.0}, "thermal_conductivity": {"method": "Calculated by the harmonic theory of Allen and Feldman, in r²SCAN+rVV10 without spin, by our plane-wave PAW DFT code. That relaxed the cell's atoms again at its volume, to 0.003 eV/Å, and found its force constants by perturbation theory, at 500 eV and the k-point (¼, ¼, ¼). They were interpolated to 4×4×4 wavevectors. The long-ranged forces of the Born charges are left out in this cell, and the levels there are smeared by 0.05 eV. A mode's diffusivity sums its couplings to the others by the heat flux, and we gave that sum's delta function a Gaussian's standard deviation of 2 meV, which is four spacings of the lower half of the modes. The modes have Bose–Einstein statistics, and the structure is frozen at every temperature. Anharmonicity, the long free paths of sound waves, any electrons' heat and a film's interfaces are left out.", "known_error": "It failed its check, and can read far too low. For 17 films of silicon nitride, silicon and carbon at room temperature, it gave a median 0.7 of the measured value, and 0.4 to 1.0 for eight in ten. It told them apart no better than one constant does. Hydrogenated silicon came out at a third of the measured value, and a bulk diamond-like carbon at under a tenth. Three carbon films read 0.8 to 1.5 at room temperature, and 0.4 to 0.9 at 100 K.", "cautions": ["Some of these results are doubtful; see the notes after them."], "at_300_k_w_per_m_k": 0.766, "along_x_y_and_z_at_300_k_w_per_m_k": [0.849, 0.668, 0.78], "by_temperature_w_per_m_k": {"100 K": 0.285, "150 K": 0.43, "200 K": 0.561, "250 K": 0.673, "300 K": 0.766, "400 K": 0.9, "500 K": 0.985, "600 K": 1.04}, "notes_on_the_results": {"cautions": ["In this cell, halving or doubling the Gaussian changes the value at 100 K by 18%.", "Its response to a field was very uneven, or off by over 10% by the program's estimate, so it was run again without the field."]}}, "run_times": ["r²SCAN+rVV10 relaxation, perturbation theory with a field and Allen–Feldman sums in our DFT code (130 atoms): 805 s on 16 vCPUs (Intel Xeon).", "r²SCAN+rVV10 relaxation, perturbation theory and Allen–Feldman sums in our DFT code (130 atoms): 446 s on 16 vCPUs (AMD EPYC)."]}